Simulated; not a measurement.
{"formula": "La2Pd4PtGe3", "space_group": "P-4m2", "property": "Bader charges", "method": {"name": "r²SCAN, with Bader's analysis of the density", "program": "our DFT code", "known_error": "In our tests on over 100 crystals, our DFT code's and VASP's mean charges of an element differed by 0.01 e in the median, and by about 0.3 e at most, in perchlorates, where our DFT code's match a calculation with all the electrons."}, "notes": ["Sites are numbered by element in the order of the structure's list, and are given only where an element's atoms differ by 0.05 e or more.", "A Bader charge is not an oxidation state: in a salt it's usually smaller, and in an alloy it also counts how the atoms share the space.", "Our own script averages the atoms' charges, and gives any maximum of the density on a bond between two like atoms of a non-metal or metalloid to those atoms.", "Electrons between the atoms, as in an electride, count as an atom's unless the density has a maximum there.", "The values leave out spin–orbit coupling."], "values": {"mean_charges_e": {"La": 1.65, "Pd": -0.62, "Pt": -0.79, "Ge": 0.0}, "charges_of_unlike_sites_e": {"Pd1": -0.58, "Pd2": -0.58, "Pd3": -0.67, "Ge1": -0.05, "Ge2": 0.02}, "mean_basin_volumes_Å3": {"La": 21.3, "Pd": 19.7, "Pt": 21.7, "Ge": 17.4}}, "structure": {"cell": {"a": 4.293, "c": 10.617}, "sites": [["La", "2g", 0, 0.5, 0.2639], ["Pd", "1a", 0, 0, 0], ["Pd", "1b", 0.5, 0.5, 0], ["Pd", "2g", 0, 0.5, 0.6489], ["Pt", "1c", 0.5, 0.5, 0.5], ["Ge", "1d", 0, 0, 0.5], ["Ge", "2g", 0, 0.5, 0.878]], "relaxed_in": "r²SCAN", "starting_structure": "a calculated one from the Alexandria database"}, "ground_state": {"method": "r²SCAN", "program": "our DFT code", "energy_above_hull_meV_per_atom": 91, "magnetic_order": "none"}, "run_times": {"this_property": ["Our DFT code, r²SCAN single point with Bader charges (10 atoms, 432 k-points): 30 s on 4 vCPUs (AMD EPYC)."]}}